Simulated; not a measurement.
{"formula": "Ba4AuSi22", "space_group": "Ama2", "property": "Mössbauer parameters", "of": {"nucleus": "197Au"}, "method": {"name": "r²SCAN", "program": "dft", "known_error": "Those of linear gold(I) were 11 to 38% too small, and those of square-planar gold(III) up to 1.9 mm/s off, most of all where the measured one is near zero."}, "notes": ["Spin–orbit coupling is left out, which can move the gradients at and beside Au. In our tests it moved some heavy elements' by next to nothing, and Bi's in Bi₂Se₃ by over half.", "The line was fitted to shifts from −1.47 to +2.45 mm/s, so one outside that range may be further off."], "structure": {"cell": {"a": 10.457, "b": 14.66, "c": 14.66}, "sites": [["Ba", "4a", 0, 0, 0], ["Ba", "4b", 0.25, 0.1205, 0.3532], ["Ba", "4b", 0.25, 0.2514, 0.7395], ["Ba", "4b", 0.25, 0.3658, 0.1067], ["Au", "4b", 0.25, 0.1238, 0.1132], ["Si", "4a", 0, 0, 0.4867], ["Si", "4b", 0.25, 0.0371, 0.8321], ["Si", "4b", 0.25, 0.1559, 0.9494], ["Si", "4b", 0.25, 0.3413, 0.5264], ["Si", "4b", 0.25, 0.374, 0.364], ["Si", "4b", 0.25, 0.4604, 0.6473], ["Si", "8c", 0.0553, 0.1927, 0.1783], ["Si", "8c", 0.0562, 0.3115, 0.2962], ["Si", "8c", 0.0652, 0.2475, 0.5533], ["Si", "8c", 0.0625, 0.2481, 0.9226], ["Si", "8c", 0.063, 0.4328, 0.74], ["Si", "8c", 0.0661, 0.0637, 0.738], ["Si", "8c", 0.1235, 0.4019, 0.8928], ["Si", "8c", 0.1322, 0.0942, 0.5848]], "relaxed_in": "r²SCAN", "starting_structure": "a calculated one from the Materials Project"}, "values": {"sites": {"Au": {"isomer_shift_mm_per_s": null, "quadrupole_splitting_mm_per_s": -0.29, "Vzz_1e21_V_per_m2": -2.73, "asymmetry": 0.12, "Vzz_axis": "at 33° to its shortest bond (to Si)"}}}, "ground_state": {"method": "r²SCAN", "program": "dft", "energy_above_hull_meV_per_atom": 40, "magnetic_order": "none"}, "notes_on_the_results": {"notes": ["The parameters are for atoms at rest. Velocities are for the γ ray of 77.3 keV. The splitting has the sign of eQVzz, for the ground level's tabulated quadrupole moment Q of +547 mb (Stone, IAEA, INDC(NDS)-0833, 2021).", "At Au the isomer shift comes out as +3.76 mm/s.", "By Löwdin's projections in the DFT code, Au's d orbitals hold 9.55 electrons, and dxy + dx²−y² − (dxz + dyz)/2 − dz² is 0.00, with z along the axis of Vzz. These counts move charge from anions to cations, so they compare only between sites with like neighbours, and to about 0.03 electron. A positive imbalance makes Vzz more positive, but uneven p orbitals, which aren't counted, often outweigh it.", "The isomer shift is against a source in Pt, from the density at the nucleus by a straight line that is fitted to the measured shifts of 12 sites. It misses those by nearly a fifth of their range, so the shift isn't given as a value."]}, "run_times": {"this_property": ["r²SCAN single point with electric field gradients (54 atoms, 96 k-points): 4.9 min on 4 vCPUs (Intel Xeon).", "r²SCAN single point with electric field gradients on a coarser k-mesh as a check (54 atoms, 48 k-points): 58 s on 4 vCPUs (AMD EPYC).", "r²SCAN single point (54 atoms, 96 k-points): 1.9 min on 16 vCPUs (Intel Xeon).", "Together these used 54 vCPU-minutes."]}}